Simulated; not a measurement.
{"formula": "Sc2Ag2In", "space_group": "P4/mbm", "property": "plasma frequency and Fermi velocity", "method": {"name": "r²SCAN", "program": "The DFT code and BoltzTraP2 26.3.1", "known_error": "In our tests on 28 metals, its plasma frequencies missed the measured ones by 13% in the median and were mostly too high, most of all in the magnets Fe and FeSn, at 1.7 and 2.6 times the measured."}, "notes": ["BoltzTraP2 interpolated the bands from 665 irreducible k-points. The sums over the Fermi surface are at 300 K, without spin–orbit coupling. The plasma frequency is Drude's, unscreened. All electrons are taken to have one mean free path λ, which isn't calculated. Correlations that make electrons heavier are left out."], "structure": {"cell": {"a": 7.623, "c": 3.537}, "sites": [["Sc", "4g", 0.1674, 0.6674, 0], ["Ag", "4h", 0.3709, 0.8709, 0.5], ["In", "2b", 0, 0, 0.5]], "relaxed_in": "r²SCAN", "starting_structure": "a calculated one from the Alexandria database"}, "values": {"plasma_frequency_eV": 3.73, "rms_fermi_velocity_1e5_m_per_s": 4.14, "resistivity_times_mean_free_path_1e-16_ohm_m2": 15.8, "lowest_plasma_frequency_eV": 2.6, "highest_plasma_frequency_eV": 5.32, "resistivity_times_mean_free_path_along_best_axis_1e-16_ohm_m2": 8.21, "resistivity_times_mean_free_path_along_worst_axis_1e-16_ohm_m2": 29.3}, "ground_state": {"method": "r²SCAN", "program": "dft", "energy_above_hull_meV_per_atom": 49, "magnetic_order": "none"}, "notes_on_the_results": {"notes": ["The plasma frequency is 2.60 eV in the ab plane and 5.32 along c, with a root mean square of 3.73. On their own k-mesh, these sums have 0.64 states per eV and atom at the Fermi level.", "The resistivity times λ is 29.3 × 10⁻¹⁶ Ω m² in the ab plane and 8.21 along c, with a harmonic mean of 15.8."]}, "run_times": {"this_property": ["r²SCAN single point with band energies (10 atoms, 275 k-points, bands at 48 k-points): 18 s on 4 vCPUs (AMD EPYC).", "r²SCAN single point with band energies, 6 runs (10 atoms, 275 k-points): from 9 s (bands at 110 k-points) to 20 s (bands at 665 k-points) on 16 vCPUs (AMD EPYC), summing to 83 s.", "BoltzTraP2, band interpolation and Boltzmann transport, 4 runs (10 atoms, 8 bands): from 3 s (48 irreducible k-points) to 7 s (665 irreducible k-points) on 4 vCPUs (Intel Xeon), summing to 19 s.", "Together these used 25 vCPU-minutes."]}}